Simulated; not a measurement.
{"formula": "AuZn3Ga", "space_group": "P2_1", "property": "orbital make-up of the electronic states", "method": {"name": "r²SCAN, with Löwdin's projections of the states", "program": "our DFT code", "known_error": "In our tests on 61 crystals, our DFT code and VASP agreed within 0.05 eV on a centre and 1 point on a share nine times in ten, but another choice of orbitals often changes a share by 10 to 60% of itself, and typically moves a centre by 0.1 eV, or by 0.3 for an early metal's d and 0.7 for a metal's p."}, "notes": ["Our DFT code projects the states on free atoms' orbitals, made orthogonal by Löwdin's method, and our own script averages over energy, so counts and shares are approximate.", "A shell's centre is the mean energy of the middle 80% of its filled states, over all its element's atoms, and its marks are the means around their 10% and 90% points. Its count includes its share of the bonds, so a formally empty shell has one too.", "In our tests against measurement (in arXiv:1505.05245 and arXiv:2007.11150), r²SCAN put the d states of Zn and Cd 1.6 to 3.2 eV too high.", "Energies are from the Fermi level, and states are counted down to −12 eV, or −17 for Zn 3d, Ga 4s and Ga 4p. A shell may have gaps between its marks, so its centre is a mean and needn't be a level. Weight in a distant band can pull a mark far out, and the centre too.", "Densities of states are of both spins, and are converged to about 5%, except beside narrow peaks and in dips. Those at the Fermi level are averaged over about 0.1 eV, so beside a steep edge they take in its tail.", "These states are calculated without spin–orbit coupling, which would split Au 5d."], "caution": "Some of these results are doubtful; see the notes after them.", "structure": {"cell": {"a": 4.301, "b": 4.889, "c": 7.756, "beta": 100.47}, "sites": [["Au", "2a", 0.1098, 0, 0.268], ["Zn", "2a", 0.0493, 0.4999, 0.1006], ["Zn", "2a", 0.3164, 0.2911, 0.5532], ["Zn", "2a", 0.4586, 0.305, 0.912], ["Ga", "2a", 0.3647, 0.8204, 0.7052]], "relaxed_in": "r²SCAN", "starting_structure": "a calculated one from the Alexandria database"}, "values": {"filled_shells": {"Au 5d": {"electrons_per_atom": 9.7, "centre_eV": -5.5, "lower_mark_eV": -7.2, "upper_mark_eV": -4.1}, "Zn 3d": {"electrons_per_atom": 10.0, "centre_eV": -7.96, "lower_mark_eV": -8.5, "upper_mark_eV": -7.3}, "Ga 4s": {"electrons_per_atom": 1.6, "centre_eV": -6.64, "lower_mark_eV": -10.0, "upper_mark_eV": -1.7}, "Ga 4p": {"electrons_per_atom": 3.2, "centre_eV": -3.93, "lower_mark_eV": -8.2, "upper_mark_eV": -0.8}}, "states_at_the_fermi_level_per_eV_per_atom": 0.26, "mean_states_per_eV_per_atom_in_ranges_from_the_fermi_level": {"−1.5 to 0 eV": 0.26, "−0.3 to 0 eV": 0.25, "0 to 0.3 eV": 0.25, "0 to 1.5 eV": 0.27}, "shares_at_the_fermi_level_percent": {"Ga 4p": 28, "Ga 4s": 7, "Au 5d": 5, "Zn 3d": 2, "the rest": 59}, "states_at_the_fermi_level_per_eV_per_atom_of_its_element": {"Au 5d": 0.06, "Zn 3d": 0.008, "Ga 4s": 0.084, "Ga 4p": 0.35}}, "ground_state": {"method": "r²SCAN", "program": "our DFT code", "energy_above_hull_meV_per_atom": 92, "magnetic_order": "none"}, "notes_on_the_results": {"notes": ["Within 1.5 eV of the Fermi level the density of states, per eV and atom and averaged over about 0.1 eV, is highest (0.34) at the upper end of that range. Within 1.5 eV of the Fermi level it is lowest (0.24) at +0.55 eV.", "The rest of the states lies in shells that aren't named, such as most elements' outer s, or in no orbital, as between the atoms. At the Fermi level it is so large that the named shells are a poor description. Most metals' empty p shells aren't projected on, so their neighbours' counts and shares take in part of that weight."]}, "run_times": {"this_property": ["Our DFT code, r²SCAN single point with density of states (10 atoms, 315 k-points, 2,016-point k-mesh for the density of states): 83 s on 16 vCPUs (AMD EPYC)."]}}